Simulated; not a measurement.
{"formula": "SrTeO3", "space_group": "R-3", "property": "relaxed structure and formation energy", "method": {"name": "r²SCAN+rVV10", "program": "our DFT code", "known_error": "On layered crystals in our tests, it missed measured formation enthalpies by 0.08 eV per atom and volumes by 1.9% on average. Its competing phases and elements may have used any of our builds. Put on one zero, their energies agreed within 0.13 meV per atom in nine of ten, but about one magnetic run in fifty ended in another state."}, "notes": ["The values with spin–orbit coupling rest on a further run, with no atom moved. All the others leave it out. In our tests on six compounds, our DFT code and VASP differed by 0.01 eV per atom on average in the coupling's effect on the formation energy.", "The hull is built from a list of measured and predicted phases of these elements, in the same method. Most of those were relaxed by a learned potential and then loosely by DFT, which in a few left the potential's cell as it was.", "The gap in r²SCAN+rVV10 is typically 20 to 30% too narrow, by our tests."], "values": {"formation_energy_eV_per_atom": -2.053, "energy_above_hull_meV_per_atom": 108, "cohesive_energy_eV_per_atom": 4.65, "band_gap_eV": 3.82, "gap_is_direct": false, "least_direct_gap_eV": 4.19, "density_g_per_cm3": 4.77, "volume_Å3_per_atom": 18.31, "magnetic_order": "none", "formation_energy_with_spin_orbit_eV_per_atom": -2.042, "band_gap_with_spin_orbit_eV": 3.81, "least_direct_gap_with_spin_orbit_eV": 4.17, "dimensions_of_bonding": 2, "is_polar": false, "nearest_neighbours_Å": {"Te–O": 1.88, "Sr–O": 2.48}, "neighbours": {"Sr": "6 O (3 at 2.48 and 3 at 2.52 Å) [SrO₆ octahedron, angles 77 to 98°]", "Te": "3 O at 1.88 Å [TeO₃ trigonal pyramid]", "O": "1 Te at 1.88 Å and 2 Sr at 2.48 and 2.52 Å"}, "shortest_distances_of_other_pairs_Å": {"Sr–Sr": 3.41}, "lowest_mixture_of_other_formulas": [{"formula": "Sr3Te4O11", "space_group": "P-1", "share_of_atoms": 0.72, "formation_energy_eV_per_atom": -2.019, "structure_is_from": "the Materials Project"}, {"formula": "Sr3TeO6", "space_group": "P-1", "share_of_atoms": 0.267, "formation_energy_eV_per_atom": -2.634, "structure_is_from": "the Materials Project"}, {"formula": "Te", "share_of_atoms": 0.013}], "energy_above_that_mixture_meV_per_atom": 104}, "measured": ["Measured on SrTeO3 (phase not stated): density 4.82 g/cm³.", "Measured on SrTeO3 (C2): volume 17.89 Å³/atom (295 K, diffraction)."], "structure": {"cell": {"a": 5.894, "c": 18.26}, "sites": [["Sr", "6c", 0, 0, 0.1612], ["Te", "6c", 0, 0, 0.3817], ["O", "18f", 0.01, 0.2898, 0.4277]], "relaxed_in": "r²SCAN+rVV10", "before_relaxation": {"source": "a calculated one from the Open Quantum Materials Database", "space_group": "R-3", "cell": {"a": 5.917, "c": 17.689}, "sites": [["Sr", "6c", 0, 0, 0.1578], ["Te", "6c", 0, 0, 0.3765], ["O", "18f", 0.016, 0.2959, 0.4244]]}}, "notes_on_the_results": {"notes": ["DFT reaches this structure both by itself and after a learned potential has taken the relaxation's first steps. No distortion of lower symmetry was looked for, except any that an order of spins or orbitals brings, so the crystal may be unstable against one.", "Through its 6 O, Sr shares edges with 3 Sr, and corners with 6 Te. Through its 3 O, Te shares corners with 6 Sr.", "The strongest bonds, judged by their lengths, form layers, and the shortest contact between those is Te–O at 3.34 Å.", "The formation energy is relative to fcc Sr (ferromagnetic in r²SCAN+rVV10, unlike the real metal; the moments lower that metal by about 8 meV per Sr atom), trigonal Te and O₂ molecules.", "The crystal lies 108 meV per atom above another structure of this formula, one from the Materials Project in space group P2_1/c. That structure has a formation energy of −2.160 eV per atom and 16.7 Å³ per atom, and is listed with 20 atoms in its primitive cell. On its own mesh of k-points, that structure's gap is 4.0 eV in r²SCAN+rVV10. The Materials Project or the COD lists a sample in that space group.", "No moments survive from a start with parallel spins.", "The band gap is indirect, from the zone-boundary point k = (0, 0, 1.5) to a point near k = (0.6, −0.24, 0.01). The least direct gap lies at the zone-boundary point k = (0, 0, 1.5). Here k is in the reciprocal axes of the conventional cell."]}, "run_times": {"relaxation_and_ground_state": ["The learned potential PET-MAD, first guess at the structure, which DFT may not use (10 atoms): 15 s on 4 vCPUs (AMD EPYC).", "Our DFT code, r²SCAN+rVV10 single point, 3 runs (10 atoms): from 6 s (50 k-points) to 11 s (4×4×4 k-mesh, spin-polarised) on 4 vCPUs (Intel Xeon), summing to 26 s.", "Our DFT code, r²SCAN+rVV10 relaxation, 2 runs (10 atoms): 7 s (200 k-points, 2 steps) and 11 s (4×4×4 k-mesh, 8 steps) on 16 vCPUs (Intel Xeon).", "Our DFT code, r²SCAN+rVV10 relaxation, 2 runs (10 atoms, 50 k-points): 10 s (3 steps) and 18 s (6 steps) on 4 vCPUs (Intel Xeon).", "Our DFT code, r²SCAN+rVV10 single point with band energies, 3 runs (10 atoms, 4×4×4 k-mesh): from 12 s (bands at 40 k-points) to 21 s (bands at 69 k-points) on 4 vCPUs (Intel Xeon), summing to 46 s.", "Our DFT code, r²SCAN+rVV10+SOC single point with band energies (10 atoms, 50 k-points, bands at 11 k-points): 8 s on 16 vCPUs (Intel Xeon).", "Together these used 15 vCPU-minutes."]}}